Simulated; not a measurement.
{"formula": "CoIr", "space_group": "Pnma", "property": "Bader charges", "method": {"name": "r²SCAN, with Bader's analysis of the density", "program": "our DFT code", "known_error": "In our tests on over 100 crystals, our DFT code's and VASP's mean charges of an element differed by 0.01 e in the median, and by about 0.3 e at most, in perchlorates, where our DFT code's match a calculation with all the electrons."}, "notes": ["A Bader charge is not an oxidation state: in a salt it's usually smaller, and in an alloy it also counts how the atoms share the space.", "Our own script averages the atoms' charges, and gives any maximum of the density on a bond between two like atoms of a non-metal or metalloid to those atoms.", "Electrons between the atoms, as in an electride, count as an atom's unless the density has a maximum there.", "The values leave out spin–orbit coupling.", "The remaining notes are on the crystal's structure and ground state.", "r²SCAN puts the magnetic metals Cr, Fe and Co too low in energy beside many of their compounds, so one that has been made can seem unstable, most of all where that element is among its competing phases.", "r²SCAN can give a metal moments that are too large, or that the real one lacks, and can choose the wrong order."], "caution": "The crystal's structure or ground state is in some doubt; see the notes after the results.", "structure": {"cell": {"a": 4.556, "b": 4.218, "c": 5.258}, "sites": [["Co", "4c", 0.0796, 0.25, 0.1247], ["Ir", "4c", 0.0858, 0.25, 0.6265]], "relaxed_in": "r²SCAN", "starting_structure": "a calculated one from the Alexandria database"}, "values": {"mean_charges_e": {"Co": 0.41, "Ir": -0.41}, "mean_basin_volumes_Å3": {"Co": 9.7, "Ir": 15.6}}, "ground_state": {"method": "r²SCAN", "program": "our DFT code", "energy_above_hull_meV_per_atom": 49, "magnetic_order": "ferromagnetic"}, "notes_on_the_results": {"notes": ["The remaining notes are on the crystal's structure and ground state.", "Another structure of this formula, one from the Materials Project in space group P-6m2, lies 38 meV per atom below the crystal."]}, "run_times": {"this_property": ["Our DFT code, r²SCAN single point with Bader charges (8 atoms, 864 k-points, spin-polarised): 36 s on 16 vCPUs (AMD EPYC)."]}}